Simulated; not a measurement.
{"formula": "PbO", "space_group": "P4/nmm", "property": "point defect", "of": {"defect": "C on O's site"}, "method": {"name": "HSE06 supercell at one k-point, with the atoms relaxed from where r²SCAN+rVV10 left them after a search in PBEsol, and corrected for its size, with r²SCAN+rVV10's changes of energy in a larger supercell of 100 atoms", "program": "VASP 6.6.1, with our DFT code for the band gap and the permittivities, and pydefect 0.10.1 for the correction", "known_error": "Only two deep acceptors' levels were checked, which were 0.06 and 0.13 eV deeper than measured; those tests had no larger supercell and no relaxation in the hybrid."}, "notes": ["Charges from +4 to −2 were calculated, in a supercell of 48 atoms whose images lie 10.2 Å apart. There, at one mean-value k-point, away from Γ, VASP relaxed 28 defect structures with PBEsol, and then, with r²SCAN+rVV10, the best at each charge that the defect held. A relaxation stops, often at its first step in the second functional, once it is predicted to gain under 4 meV more in the first or 8 meV in the second, and that gain is counted. One that runs out of steps may have up to 50 meV left. The size correction (after Kumagai and Oba) uses a static permittivity of 8.5 to 19.5 by axis.", "The remaining notes are on the crystal's structure and ground state.", "The gap in r²SCAN+rVV10 is typically 20 to 30% too narrow, by our tests."], "caution": "Some of these results are doubtful; see the notes after them.", "values": {"host_band_gap_eV": 1.96, "stable_charges": [4, 3, 2, -1, -2], "further_charges_may_be_stable": true, "transition_levels": [{"charges": "+4/+3", "above_valence_band_eV": 0.13, "below_conduction_band_eV": 1.83}, {"charges": "+3/+2", "above_valence_band_eV": 0.84, "below_conduction_band_eV": 1.12}, {"charges": "+2/-1", "above_valence_band_eV": 1.35, "below_conduction_band_eV": 0.61}, {"charges": "-1/-2", "above_valence_band_eV": 1.49, "below_conduction_band_eV": 0.47}], "capture_of_a_carrier": {"charge_before": 3, "captures": "electron", "zero_phonon_line_eV": 1.12, "relaxation_energy_eV": 0.44, "mean_phonon_energy_meV": 64, "huang_rhys_factor": null, "classical_barrier_to_nonradiative_capture_eV": 0.26, "emission_peak_if_radiative_eV": 0.68, "emission_width_at_300_K_eV": 0.43}}, "structure": {"origin_choice": 2, "cell": {"a": 3.979, "c": 5.012}, "sites": [["Pb", "2c", 0.25, 0.25, 0.2363], ["O", "2a", 0.75, 0.25, 0]], "relaxed_in": "r²SCAN+rVV10", "starting_structure": "a measured one from the Crystallography Open Database"}, "ground_state": {"method": "r²SCAN+rVV10", "program": "our DFT code", "energy_above_hull_meV_per_atom": 0, "magnetic_order": "none"}, "notes_on_the_results": {"notes": ["VASP then relaxed the perfect cell and seven of the defect's structures in HSE06, on the same lattice but without dispersion forces. The perfect cell's atoms moved by up to 0.02 Å, which gained 0.07 eV, and the defect's structures were given the same moves beforehand. The valence-band top is the perfect cell's highest level, moved by r²SCAN's step from its k-point to the true top. The gap of 1.96 eV is HSE06's by our DFT code on r²SCAN's structure, plus the 0.07 eV by which relaxing widened it at the cell's k-point. These values leave out spin–orbit coupling, which narrows the ground state's gap by 0.05 eV.", "With r²SCAN+rVV10, VASP also relaxed the states that are stable or nearly so in a larger supercell, of 100 atoms whose images lie 12.9 Å apart, and corrected them likewise. That changed their energies by −0.37 eV at +4, −0.19 eV at +3, −0.06 eV at +2, +0.03 eV at +1, 0.00 eV at 0, +0.01 eV at −1 and −0.04 eV at −2. HSE06 wasn't run in that cell, and its energies at those charges are given the same changes. A still larger cell might move a level by up to as much again, either way.", "As the Fermi level rises through the gap, the defect's charge goes from +4 to +3, then +2, then −1, then −2. (+4/+3) lies 0.13 eV above the valence-band top and 1.83 eV below the conduction-band bottom. (+3/+2) lies 0.84 eV above the valence-band top and 1.12 eV below the conduction-band bottom. (+2/−1) lies 1.35 eV above the valence-band top and 0.61 eV below the conduction-band bottom. It takes more than one electron at once (negative U), and there the charge +1 lies 0.05 eV higher and 0 lies 0.54 eV higher. (−1/−2) lies 1.49 eV above the valence-band top and 0.47 eV below the conduction-band bottom.", "Counting from the valence-band top, the study from r²SCAN+rVV10's energies, in HSE06's gap of 1.89 eV on r²SCAN's structure, has (+4/+3) at 0.03 eV; (+3/+2) at 0.76 eV; (+2/−1) at 1.18 eV; (−1/−2) at 1.45 eV.", "At a charge of −2, it has 4 Pb at 2.27 Å and 3 O at 2.95 to 3.00 Å, where O had 4 Pb at 2.31 Å and 3 O at 2.81 Å. At a charge of −1, with one unpaired electron and 46% of the atoms' spin on one C, it has 4 Pb at 2.30 Å and 3 O at 2.96 to 3.00 Å, where O had 4 Pb at 2.31 Å and 3 O at 2.81 Å. At a charge of +2, it has 2 O at 1.24 to 2.67 Å and 1 Pb at 2.32 Å, where O had 4 Pb at 2.31 Å and 3 O at 2.81 Å (of which 3 Pb are now 2.69 to 3.07 Å away and 1 O is now 3.12 Å away), and lies 0.7 Å off the site, and one O atom has moved 1.2 Å towards the defect's site. At a charge of +3, with one unpaired electron and 69% of the atoms' spin on one C, one O and one Pb, it has 2 O at 1.20 to 2.68 Å and 1 Pb at 2.39 Å, where O had 4 Pb at 2.31 Å and 3 O at 2.81 Å (of which 3 Pb are now 2.85 to 3.05 Å away and 1 O is now 3.02 Å away), and lies 0.8 Å off the site, and one O atom has moved 1.3 Å towards the defect's site. At a charge of +4, it has 2 O at 1.13 to 2.76 Å, where O had 4 Pb at 2.31 Å and 3 O at 2.81 Å (of which 4 Pb are now 2.72 to 3.63 Å away and 1 O is now 3.15 Å away), and lies 1.3 Å off the site, and one Pb atom has moved 1.0 Å away from the defect's site.", "The defect's own relaxation in HSE06 gained 0.12 eV at +4, 0.03 eV at +3, 0.03 eV at +2, 0.03 eV at +1, 0.01 eV at 0, 0.01 eV at −1 and 0.01 eV at −2.", "At a charge of +3 the defect can capture an electron from the conduction-band bottom, which frees 1.12 eV. The atoms then move, by 4.3 amu^½ Å in mass-weighted distance, and give 0.44 eV to phonons, so the emission peaks at 0.68 eV. Of that relaxation, 0.18 eV is the correction for the cell's size, mostly for the ions' polarisation beyond it. The motion and its forces are only those within the cell. By the forces that set off that motion, the phonons' mean energy is 64 meV, and so the Huang–Rhys factor is 6.9. That makes the band 0.39 eV wide at half its height in the cold, and 0.43 eV at 300 K. The two states' parabolas cross 0.26 eV up, which is the classical barrier to capture without light. Any error in HSE06's gap passes into these energies. Stiff modes rule the phonons' mean energy, and far softer ones the atoms' motion, so that Huang–Rhys factor can't be trusted. In our one test, HSE06 put the emission of C in GaN 0.6 eV too low.", "That near the valence-band top, and at so high a charge, (+4/+3) may not lie in the gap at all, given the error of the correction for the cell's size. Not every starting structure settled in the search for a distortion that traps an electron at a charge of +2, so a lower state at a charge of +1 may have been missed.", "No charge more positive than +4 was calculated, though it may reach one, so a level may be missing. Only the nearest neighbours are listed, so longer bonds may be left out.", "In r²SCAN another spin lay about as low at a charge of +2. The hybrid wasn't run with that spin, so such a charge may be more stable than it seems here."]}, "run_times": {"this_property": ["Our DFT code, r²SCAN single point, 2 runs (4 atoms): 4 s (108 k-points) and 4 s (490 k-points) on 4 vCPUs (Intel Xeon).", "Our DFT code, r²SCAN single point with band energies, 3 runs (4 atoms): from 3 s (108 k-points, bands at 89 k-points) to 5 s (216 k-points, bands at 4 k-points) on 4 vCPUs, summing to 12 s.", "Our DFT code, HSE06 single point with band energies (4 atoms, 108 k-points, bands at 1 k-point): 11 s on 16 vCPUs (AMD EPYC).", "Our DFT code, r²SCAN DFPT Γ-point phonons, permittivity and Born charges with their ground state (4 atoms, 192 k-points, further k-points of its own for the field's response): 22 s on 4 vCPUs (AMD EPYC).", "pydefect, finite-size charge corrections, 50 runs: 2 to 4 s each on 4 vCPUs, summing to 2.2 min.", "Its runs, timed or not, include those on the perfect crystal, and the semilocal search for the defect's structures."]}}